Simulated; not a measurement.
{"formula": "CuTa2O6", "space_group": "Imm2", "property": "effective masses", "method": {"name": "r²SCAN without spin–orbit coupling or phonons, as the bare bands' conductivity masses, averaged over each edge's carriers at 300 K", "program": "The DFT code and BoltzTraP2 26.3.1"}, "notes": ["A carrier's mass is the harmonic mean over directions.", "The distance to the next band is the least at one k-point, among the states within 0.1 eV of the edge.", "Spin–orbit coupling on its heavy atoms can change the masses markedly.", "The moments are held in their order, which a real crystal may have lost at 300 K. Another order, even of nearly the same energy, can halve or double a heavy mass.", "The magnetic cell is 4 times as large as the crystal's primitive cell. That folds the bands, so the next band can be the same one, brought from another wavevector.", "The remaining notes are on the crystal's structure and ground state.", "r²SCAN can choose the wrong magnetic order, or give one to a crystal that really has none."], "caution": "Some of these results are doubtful; see the notes after them.", "values": {"electron_mass_mₑ": 12, "electron_masses_by_direction_mₑ": {"along b": 7.3, "along a": 11, "along c": 31}, "electron_density_of_states_mass_mₑ": 13, "effective_density_of_conduction_states_at_300_K_per_cm3": 1.1e+21, "distance_to_the_next_conduction_band_of_its_spin_eV": 0.0, "hole_mass_mₑ": 5.6, "hole_masses_by_direction_mₑ": {"along c": 2.4, "along b": 16, "along a": 21}, "hole_density_of_states_mass_mₑ": 13, "effective_density_of_valence_states_at_300_K_per_cm3": 1.1e+21, "distance_to_the_next_valence_band_of_its_spin_eV": 0.0}, "structure": {"cell": {"a": 5.654, "b": 7.418, "c": 5.178}, "sites": [["Cu", "2a", 0, 0, 0], ["Ta", "4d", 0, 0.2534, 0.4224], ["O", "2a", 0, 0, 0.5693], ["O", "2b", 0, 0.5, 0.3099], ["O", "8e", 0.2247, 0.1853, 0.1301]], "relaxed_in": "r²SCAN", "starting_structure": "a calculated one from the Materials Project"}, "ground_state": {"method": "r²SCAN", "program": "dft", "energy_above_hull_meV_per_atom": 69, "magnetic_order": "antiferromagnetic"}, "notes_on_the_results": {"notes": ["The gap of these bands, 1.36 eV, is well under HSE06's, 3.54, but HSE06 can overstate the gaps of such compounds, so either may be the nearer.", "The remaining notes are on the crystal's structure and ground state.", "Another structure of this formula, one from OQMD in space group Pmmm, lies 67 meV per atom below the crystal.", "Another structure of this formula, one from the Materials Project in space group P4_2/mnm, lies 29 meV per atom below the crystal.", "Without a U, the gap in r²SCAN of a compound with moments on an open d shell can be several times too narrow."], "on_the_method": {"known_error": "We have no test on magnets or on bands as narrow as its electrons' and holes', whose masses depend strongly on the functional, and whose real carriers often hop as small polarons."}}, "run_times": {"this_property": ["r²SCAN single point with band energies, 8 runs (36 atoms, 96 k-points, spin-polarised): from 28 s (bands at 2 k-points) to 3.5 min (bands at 160 k-points) on 16 vCPUs (AMD EPYC), summing to 17 min.", "BoltzTraP2, band interpolation and Boltzmann transport (36 atoms, 20 bands, 246 irreducible k-points): 8 s on 4 vCPUs (AMD EPYC).", "Together these used 4.6 vCPU-hours."]}}